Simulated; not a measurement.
{"formula": "PdNb4S8", "space_group": "P6_3/mmc", "property": "optical response and colour of a metal", "method": {"name": "r²SCAN", "program": "dft", "known_error": "In our tests on 21 metals, its reflectance near 633 nm missed the measured one by 4 percentage points in the median, but by 19 to 28 in copper, TiN and AuAl₂, and in an earlier test by 38 in VN."}, "notes": ["The spectrum is that of independent particles, without local fields or spin–orbit coupling. The free electrons' damping isn't calculated, but taken as 0.1 eV. The transitions between bands are smeared by 0.1 eV, and their lifetimes, which would smooth peaks and dips, are left out.", "A reflectance is a flat surface's at normal incidence, and the colour is that of its mirror reflection in daylight. They and ε are means over polarisations. The film is free-standing and has that mean ε, and the sunlight is AM1.5G. The sphere is far smaller than the wavelength, and a value for a range is a mean over photon energy.", "The lowest plasmon is taken as the first energy at which ε₁ rises through zero with an ε₂ under 2, or under 5 if that zero is sharp. The strongest peak of energy loss can lie far higher. Over 8 eV ε₁ often grazes zero, so the plasmon can be many eV wide, and another zero could have counted. Its energy hasn't been tested against measurement."], "structure": {"cell": {"a": 6.725, "c": 12.272}, "sites": [["Pd", "2a", 0, 0, 0], ["Nb", "2b", 0, 0, 0.25], ["Nb", "6h", 0.4924, 0.9848, 0.25], ["S", "4f", "1/3", "2/3", 0.1181], ["S", "12k", 0.1685, 0.337, 0.6261]], "relaxed_in": "r²SCAN", "starting_structure": "a guess, made by putting other elements into another crystal's structure, and relaxing or resizing it with learned potentials"}, "values": {"unscreened_plasma_energy_of_free_electrons_eV": 2.03, "least_unscreened_plasma_energy_over_polarisations_eV": 1.96, "polarisation_of_plasmon_and_onset": "none, as they are those of the mean ε", "lowest_plasmon_eV": 21.25, "interband_onset_eV": null, "reflectance_percent": {"450 nm": 40, "550 nm": 35, "633 nm": 29, "650 nm": 28}, "permittivity_at_633_nm": {"ε1": 10, "ε2": 4.2}, "interband_ε2": {"0.5 eV": 36, "0.75 eV": 20, "1 eV": 16, "1.25 eV": 6.7, "1.5 eV": 3.5, "2 eV": 4.4, "3 eV": 12, "5 eV": 11}, "colour_CIELAB": {"L*": 65, "a*": -2, "b*": -6, "C*": 7}, "sunlight_absorbed_by_an_opaque_piece_percent": 62, "daylight_through_a_10_nm_film_percent": 45, "width_of_hyperbolic_range_eV": 0.0, "absorption_of_a_small_sphere_in_water_um2_per_um3": {"400 to 700 nm": 8.6, "700 to 1350 nm": 10}, "mean_interband_ε2_from_800_to_2500_nm": 15}, "ground_state": {"method": "r²SCAN", "program": "dft", "energy_above_hull_meV_per_atom": 0, "magnetic_order": "none"}, "notes_on_the_results": {"notes": ["The free electrons' plasma energy is 2.03 eV (2.0 across c and 2.2 along c). The mean ε₁ first rises through zero at 1.24 eV, but with an ε₂ of 6.9 that is too damped to count as a plasmon. The lowest zero that is sharp, or has little loss, is the plasmon at 21.25 eV.", "Up to 8 eV, the mean ε₂ of the transitions between bands has local peaks of 13 at 2.8 eV and 11 at 5.2 eV. It is already over 1 at 0.3 eV, the lowest energy that is looked at, so no onset is given. A clear window, in which it stays under 1 just above the plasmon, is looked for only where the plasmon lies under 5 eV.", "At 633 nm, by axis, ε is 12 + 4.7i across c and 6.5 + 3.1i along c. Depending on the polarisation, it reflects 32% across c and 22% along c, a contrast of 10 points.", "Between 0.5 and 5 eV, a small sphere of it in water absorbs with its most prominent peak at 1.36 eV, where its cross-section for each volume is 17 μm² per μm³ and ε is −2.4 + 4.9i for the polarisation that absorbs most. By 5 eV that cross-section has risen further, to 34. The sphere's plasmon needs ε₁ near −3.5 and a small ε₂.", "From 7.36 eV to 7.90 eV, ε₁ is negative for one polarisation and positive for another, and that is the widest of several such stretches. But to count as hyperbolic it has to be larger in size than ε₂ in both, and no such range is 0.05 eV wide. Within that stretch it comes nearest at 7.72 eV, where ε is −1.6 + 4.5i across c and 0.99 + 6.5i along c."]}, "run_times": {"this_property": ["r²SCAN single point with independent-particle optics (26 atoms, 196 k-points, 310 bands, k·p interpolation between the k-points): 70 s on 16 vCPUs (AMD EPYC)."]}}